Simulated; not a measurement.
{"formula": "(NH4)2NaGaF6", "space_group": "Fm-3m", "property": "orbital make-up of the electronic states", "method": {"name": "r²SCAN, with Löwdin's projections of the states", "program": "our DFT code", "known_error": "In our tests on 61 crystals, our DFT code and VASP agreed within 0.05 eV on a centre and 1 point on a share nine times in ten, but another choice of orbitals often changes a share by 10 to 60% of itself, and typically moves a centre by 0.1 eV, or by 0.3 for an early metal's d and 0.7 for a metal's p."}, "notes": ["Our DFT code projects the states on free atoms' orbitals, made orthogonal by Löwdin's method, and our own script averages over energy, so counts and shares are approximate.", "A shell's centre is the mean energy of the middle 80% of its filled states, over all its element's atoms, and its marks are the means around their 10% and 90% points. Its count includes its share of the bonds, so a formally empty shell has one too.", "What a shell has below the lowest energy that is counted, as in the 2s bands of N, O and F, is left out, so its count can be short.", "Energies are from the valence-band top, and states are counted down to −12 eV, or −17 for Ga 4s. A shell may have gaps between its marks, so its centre is a mean and needn't be a level. Weight in a distant band can pull a mark far out, and the centre too.", "The shares of the highest filled and the lowest empty state are means over any states that are degenerate with them. Those within 0.3 eV can differ, since a flatter band nearby can outweigh that state.", "The remaining notes are on the crystal's structure and ground state.", "The gap in r²SCAN is typically 20 to 30% too narrow, by our tests."], "caution": "Some of these results are doubtful; see the notes after them.", "values": {"filled_shells": {"Ga 4s": {"electrons_per_atom": 0.4, "centre_eV": -4.38, "lower_mark_eV": -4.5, "upper_mark_eV": -4.3}, "Ga 4p": {"electrons_per_atom": 0.5, "centre_eV": -2.43, "lower_mark_eV": -3.5, "upper_mark_eV": -1.7}, "N 2p": {"electrons_per_atom": 4.2, "centre_eV": -5.54, "lower_mark_eV": -5.7, "upper_mark_eV": -4.2}, "H 1s": {"electrons_per_atom": 0.4, "centre_eV": -5.56, "lower_mark_eV": -5.7, "upper_mark_eV": -5.3}, "F 2p": {"electrons_per_atom": 5.7, "centre_eV": -0.95, "lower_mark_eV": -2.9, "upper_mark_eV": -0.2}}, "shares_within_0.3_eV_of_the_valence_band_top_percent": {"F 2p": 99}, "shares_within_0.3_eV_of_the_conduction_band_bottom_percent": {"Ga 4s": 20, "H 1s": 15, "F 2p": 6, "Ga 4p": 1, "the rest": 58}, "shares_of_the_highest_filled_state_percent": {"F 2p": 100}, "shares_of_the_lowest_empty_state_percent": {"Ga 4s": 19, "H 1s": 15, "F 2p": 5, "the rest": 61}}, "structure": {"cell": {"a": 8.467}, "sites": [["Na", "4a", 0, 0, 0], ["Ga", "4b", 0.5, 0.5, 0.5], ["N", "8c", 0.25, 0.25, 0.25], ["H", "32f", 0.3195, 0.3195, 0.3195], ["F", "24e", 0.2762, 0, 0]], "relaxed_in": "r²SCAN", "starting_structure": "a calculated one from the Materials Project"}, "ground_state": {"method": "r²SCAN", "program": "our DFT code", "energy_above_hull_meV_per_atom": 0, "magnetic_order": "none"}, "notes_on_the_results": {"notes": ["The rest of the states lies in shells that aren't named, such as most elements' outer s, or in no orbital, as between the atoms. At the conduction-band bottom it is so large that the named shells are a poor description. Most metals' empty p shells aren't projected on, so their neighbours' counts and shares take in part of that weight."]}, "run_times": {"this_property": ["Our DFT code, r²SCAN single point with density of states (18 atoms, 5×5×5 k-mesh, 12×12×12 k-mesh for the density of states): 6 s on 16 vCPUs (AMD EPYC)."]}}